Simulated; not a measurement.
{"material": "amorphous SiO₂/largely crystalline HfO₂ with an oxide layer of 75% In and 25% Mg", "family": "dipole layers between amorphous silica and largely crystalline hafnia", "design": {"dopant": "Mg", "codopant": "In", "share": 75}, "added_cations_1e14_per_cm2": {"In": 5.44, "Mg": 1.81}, "method": "Learned potentials made this structure. NEP89 quenched the two films, and PET-MAD relaxed them, and then, with every mass set to 25 u, melted the middle of the stack at 5000 K, held it at 3200 K for 4.5 ps, cooled it to 1400 K in 9 ps and then to 100 K, and relaxed it. r²SCAN at 500 eV (PAW, Γ point, dipole correction) then relaxed it for up to 12 steps, towards 0.12 eV/Å. Atoms tagged 0 stayed where the potentials put them, and those tagged 2 moved as one body. The undoped stacks' and crystalline oxides' values were calculated beforehand in the DFT code, with the same PAW files. A threshold shift is the vacuum step of a blank, which is the same stack with a layer of HfO₂, less this stack's.", "check_against_measurements": "This method missed its check: for six elements, differences between mean shifts were 0.32 V off, where 0.25 was allowed and predicting no change gives 0.44. That supports a large change's direction, and not its size. The other quantities are unchecked. No measured shift was compared for In.", "limits": "There is no silicon channel, gate metal or fixed charge, and the layer was put at the interface by hand. The potentials have no explicit long-range electrostatics. PET-MAD's energies favour large dipoles more than r²SCAN's do, so it probably exaggerates differences between layers. The slab's free faces can set its gap. The melt's height is fixed by an assumed volume for each oxide, which the added thickness mostly repeats.", "note": "This is one small glass. Its step scatters from glass to glass by 0.6 to 1.2 V, depending on the layer, so only the mean of many is a prediction. A state's shares are as the DFT code divides it among the atoms, and another division would give other shares.", "zero_of_the_shifts": "The blank only adds HfO₂ to HfO₂, which should shift nothing, yet its vacuum step lies 0.26 ± 0.05 V from that of the stack with no layer, for an unknown cause. So the zero of these shifts is unsure by about that much, and those from the blank were mostly more negative than the measured ones.", "threshold_shift_of_all_cells_V": {"mean": -0.276, "standard_error": 0.065, "cells": 128, "mean_from_the_stack_with_no_layer": -0.012}, "r2SCAN": {"vacuum_step_hafnia_less_silica_eV": -2.852, "slab_gap_eV": 2.758, "highest_filled_state_shares": {"O": 0.95, "Si": 0.04, "Hf": 0.0, "Mg": 0.02, "In": 0.0}, "lowest_empty_state_shares": {"O": 0.54, "Si": 0.03, "Hf": 0.05, "Mg": 0.01, "In": 0.37}, "threshold_shift_V": 0.853, "largest_force_left_eV_per_angstrom": 0.112, "dopants": {"In": {"effective_coordination_number": 4.35, "oxygen_bond_angstrom": 2.108, "share_of_its_oxygens_on_Si": 0.39, "share_of_its_oxygens_on_Hf": 0.7}, "Mg": {"effective_coordination_number": 3.69, "oxygen_bond_angstrom": 1.999, "share_of_its_oxygens_on_Si": 0.38, "share_of_its_oxygens_on_Hf": 0.62}}, "Si_O_Si_bridges": 42, "oxygens_on_one_Si": 12, "O_O_bonds": 0}, "HSE06_on_that_structure": {"vacuum_step_hafnia_less_silica_eV": -3.048, "slab_gap_eV": 3.844}, "structure_from_the_learned_potentials": {"cell_angstrom": [10.5, 10.5, 28.0], "elements": "O O O O Si O O Si O O O Si O O Si O O Si O O O O O O O O O O Si O Si O Si O O Si O Si O O O O Si O Si O O Si O O Si Si Si O O Si O O O O O Si Si O Si Si O Si Si Si O O O O O O O O O O O Hf Hf O Hf Hf O O O O O O O O O O O O O Hf O Hf O Hf O O O Hf O O O O Hf O O O O O Hf O Hf O Hf Hf Hf Hf Hf Hf Hf Hf O O O Hf Hf O O Hf O O O Hf O Hf O O O Mg In In In O Mg O O O O In In O O O In", "tags": "1011110101001111001100110100100110001000100101010101011100000001010010011121111122212121112221212222221212111222111122121121111121221222222211121111111111111111111", "positions_angstrom": [[2.533, 4.99, 13.432], [8.316, 8.392, 5.197], [6.13, 3.48, 10.215], [3.921, 1.39, 10.164], [3.995, 1.377, 11.811], [0.069, 2.343, 11.666], [6.318, 6.711, 5.018], [6.506, 2.036, 10.813], [1.421, 1.264, 5.272], [8.706, 1.84, 13.551], [6.534, 1.057, 5.697], [5.37, 5.598, 5.71], [4.211, 9.416, 9.891], [4.808, 3.863, 14.31], [9.198, 1.555, 12.012], [3.248, 2.673, 12.447], [9.181, 1.003, 5.338], [1.27, 0.757, 8.569], [0.276, 6.488, 13.616], [1.245, 2.252, 9.302], [0.269, 9.429, 5.473], [5.67, 9.144, 5.505], [1.85, 8.007, 11.103], [4.378, 5.027, 9.248], [2.613, 5.385, 7.313], [6.525, 6.178, 10.329], [7.86, 4.992, 7.874], [8.038, 2.604, 7.055], [3.849, 4.08, 13.012], [3.978, 0.631, 5.473], [2.709, 4.539, 5.929], [9.124, 6.214, 9.773], [5.468, 4.937, 10.422], [3.137, 3.019, 6.226], [5.168, 0.045, 7.77], [8.206, 8.943, 8.097], [3.508, 10.48, 12.429], [0.126, 0.5, 5.856], [1.202, 4.577, 5.337], [2.591, 0.856, 7.642], [5.606, 1.673, 12.159], [9.595, 8.329, 7.519], [6.825, 8.054, 5.78], [4.704, 4.907, 11.886], [2.78, 1.459, 6.141], [6.319, 0.753, 9.842], [8.992, 4.563, 5.535], [7.904, 7.082, 10.435], [10.44, 6.802, 5.544], [8.043, 2.184, 11.131], [10.389, 5.257, 6.017], [3.402, 8.154, 10.48], [3.793, 6.082, 8.154], [3.287, 7.274, 9.102], [9.567, 3.658, 9.6], [8.568, 3.235, 14.387], [3.939, 5.173, 5.041], [8.042, 10.459, 7.532], [7.034, 8.044, 7.408], [0.086, 0.824, 7.468], [4.993, 6.322, 7.111], [9.786, 8.22, 5.903], [7.77, 4.099, 6.525], [7.971, 8.556, 9.659], [9.235, 4.966, 8.744], [4.839, 0.275, 9.332], [6.305, 4.276, 5.866], [5.329, 0.082, 6.147], [0.473, 3.222, 10.31], [7.97, 1.132, 6.42], [10.423, 5.112, 7.652], [1.167, 10.153, 9.678], [0.219, 9.224, 13.421], [9.82, 3.446, 19.327], [5.935, 7.013, 22.927], [10.013, 1.64, 17.272], [4.51, 3.558, 19.37], [6.911, 3.798, 18.267], [4.976, 0.023, 19.252], [7.556, 8.778, 18.043], [8.697, 1.762, 21.165], [1.977, 8.758, 22.554], [4.564, 0.01, 21.454], [6.444, 9.136, 13.798], [9.811, 3.512, 21.454], [3.298, 5.111, 18.828], [5.976, 5.256, 20.971], [5.065, 1.682, 17.069], [9.306, 10.474, 11.748], [4.937, 6.892, 19.267], [8.377, 7.008, 22.98], [3.125, 0.009, 22.978], [3.448, 5.26, 21.166], [5.014, 7.223, 14.785], [0.684, 7.011, 22.926], [1.749, 3.864, 18.508], [5.935, 3.509, 22.929], [0.727, 8.758, 20.969], [3.125, 3.509, 22.982], [1.977, 5.259, 22.554], [8.376, 0.009, 22.978], [7.229, 8.758, 22.555], [2.674, 8.428, 14.679], [1.977, 1.757, 22.554], [1.509, 6.472, 16.05], [0.725, 5.26, 20.968], [2.599, 8.718, 17.556], [0.89, 8.555, 18.711], [1.903, 6.579, 18.835], [3.448, 1.761, 21.165], [8.699, 8.759, 21.165], [8.697, 5.26, 21.164], [0.337, 8.065, 14.938], [10.024, 3.5, 15.054], [9.984, 7.142, 19.302], [5.081, 8.672, 16.956], [8.376, 3.511, 22.981], [5.975, 1.751, 20.972], [3.393, 7.328, 16.243], [0.725, 1.75, 20.97], [6.839, 8.301, 15.701], [7.706, 1.325, 18.379], [7.228, 1.758, 22.556], [5.782, 8.724, 18.869], [4.342, 8.951, 13.52], [0.204, 5.31, 18.787], [0.812, 1.834, 18.814], [8.655, 3.219, 17.481], [4.562, 3.51, 21.458], [5.883, 2.062, 18.812], [3.125, 7.009, 22.979], [5.976, 8.757, 20.971], [10.404, 8.978, 16.98], [9.814, 0.01, 21.453], [7.228, 5.259, 22.556], [3.448, 8.759, 21.164], [0.685, 3.511, 22.924], [4.563, 7.011, 21.455], [5.935, 0.01, 22.927], [0.684, 0.01, 22.926], [7.808, 4.475, 13.727], [8.84, 10.342, 17.524], [4.145, 5.555, 17.119], [9.814, 7.01, 21.452], [1.282, 4.547, 10.729], [10.25, 10.399, 19.254], [2.294, 0.903, 18.141], [6.099, 5.553, 18.01], [3.694, 0.03, 16.97], [8.488, 9.035, 13.042], [1.394, 6.155, 11.9], [8.753, 8.046, 14.981], [0.714, 9.661, 11.468], [6.873, 6.342, 16.389], [7.603, 2.766, 15.678], [9.564, 4.968, 17.249], [4.224, 7.802, 11.851], [0.901, 4.918, 14.82], [6.185, 5.337, 14.681], [7.563, 10.337, 15.951], [8.219, 7.37, 11.964], [4.473, 0.074, 14.997], [6.128, 1.261, 15.301]]}, "structure_after_r2SCAN": {"cell_angstrom": [10.5, 10.5, 28.0], "elements": "O O O O Si O O Si O O O Si O O Si O O Si O O O O O O O O O O Si O Si O Si O O Si O Si O O O O Si O Si O O Si O O Si Si Si O O Si O O O O O Si Si O Si Si O Si Si Si O O O O O O O O O O O Hf Hf O Hf Hf O O O O O O O O O O O O O Hf O Hf O Hf O O O Hf O O O O Hf O O O O O Hf O Hf O Hf Hf Hf Hf Hf Hf Hf Hf O O O Hf Hf O O Hf O O O Hf O Hf O O O Mg In In In O Mg O O O O In In O O O In", "tags": "1011110101001111001100110100100110001000100101010101011100000001010010011121111122212121112221212222221212111222111122121121111121221222222211121111111111111111111", "positions_angstrom": [[2.707, 4.963, 13.462], [8.316, 8.392, 5.197], [6.251, 3.49, 10.2], [3.985, 1.454, 10.173], [4.124, 1.386, 11.812], [0.136, 2.416, 11.674], [6.318, 6.711, 5.018], [6.612, 2.02, 10.737], [1.421, 1.264, 5.272], [8.711, 1.795, 13.393], [6.534, 1.057, 5.697], [5.37, 5.598, 5.71], [4.216, 9.472, 9.864], [5.069, 3.892, 14.241], [9.326, 1.502, 11.882], [3.402, 2.649, 12.515], [9.181, 1.003, 5.338], [1.27, 0.757, 8.569], [0.572, 6.556, 13.612], [1.25, 2.24, 9.306], [0.269, 9.429, 5.473], [5.67, 9.144, 5.505], [2.063, 7.997, 11.179], [4.411, 5.015, 9.235], [2.613, 5.385, 7.313], [6.571, 6.183, 10.301], [7.86, 4.992, 7.874], [8.038, 2.604, 7.055], [4.016, 4.069, 13.022], [3.978, 0.631, 5.473], [2.709, 4.539, 5.929], [9.156, 6.234, 9.742], [5.536, 4.932, 10.374], [3.137, 3.019, 6.226], [5.168, 0.045, 7.77], [8.206, 8.943, 8.097], [3.638, 10.459, 12.367], [0.126, 0.5, 5.856], [1.202, 4.577, 5.337], [2.591, 0.856, 7.642], [5.756, 1.661, 12.125], [9.595, 8.329, 7.519], [6.825, 8.054, 5.78], [4.786, 4.902, 11.842], [2.78, 1.459, 6.141], [6.34, 0.748, 9.789], [8.992, 4.563, 5.535], [7.947, 7.082, 10.419], [10.44, 6.802, 5.544], [8.172, 2.023, 10.942], [10.389, 5.257, 6.017], [3.553, 8.151, 10.461], [3.793, 6.082, 8.154], [3.349, 7.288, 9.097], [9.609, 3.696, 9.636], [8.768, 3.274, 14.118], [3.939, 5.173, 5.041], [8.042, 10.459, 7.532], [7.034, 8.044, 7.408], [0.086, 0.824, 7.468], [4.993, 6.322, 7.111], [9.786, 8.22, 5.903], [7.77, 4.099, 6.525], [7.977, 8.564, 9.669], [9.235, 4.966, 8.744], [4.845, 0.318, 9.307], [6.305, 4.276, 5.866], [5.329, 0.082, 6.147], [0.533, 3.261, 10.296], [7.97, 1.132, 6.42], [10.423, 5.112, 7.652], [1.263, 10.124, 9.642], [0.617, 9.357, 13.35], [10.483, 3.546, 19.005], [6.644, 7.063, 22.644], [10.651, 1.677, 16.941], [5.225, 3.615, 19.091], [7.631, 3.86, 18.017], [5.636, 0.081, 19.008], [8.173, 8.824, 17.8], [9.406, 1.812, 20.882], [2.686, 8.808, 22.271], [5.273, 0.06, 21.171], [6.827, 9.203, 13.661], [10.52, 3.562, 21.171], [3.959, 5.136, 18.602], [6.685, 5.306, 20.688], [5.741, 1.669, 16.818], [9.601, 10.447, 11.654], [5.602, 6.933, 19.006], [9.086, 7.058, 22.697], [3.834, 0.059, 22.695], [4.157, 5.31, 20.883], [5.385, 7.256, 14.598], [1.393, 7.061, 22.643], [2.423, 3.908, 18.235], [6.644, 3.559, 22.646], [1.436, 8.808, 20.686], [3.834, 3.559, 22.699], [2.686, 5.309, 22.271], [9.085, 0.059, 22.695], [7.938, 8.808, 22.272], [3.068, 8.452, 14.588], [2.686, 1.807, 22.271], [1.971, 6.524, 16.048], [1.434, 5.31, 20.684], [3.208, 8.819, 17.408], [1.506, 8.639, 18.483], [2.622, 6.638, 18.642], [4.157, 1.811, 20.882], [9.408, 8.809, 20.882], [9.406, 5.31, 20.881], [0.866, 8.177, 14.815], [10.241, 3.468, 14.752], [10.652, 7.166, 19.007], [5.64, 8.734, 16.739], [9.085, 3.561, 22.698], [6.684, 1.801, 20.689], [3.872, 7.344, 16.125], [1.434, 1.8, 20.687], [7.329, 8.326, 15.483], [8.405, 1.41, 18.088], [7.937, 1.808, 22.273], [6.404, 8.773, 18.607], [4.697, 8.977, 13.382], [0.917, 5.368, 18.446], [1.395, 1.889, 18.526], [9.283, 3.234, 17.064], [5.271, 3.561, 21.175], [6.58, 2.12, 18.514], [3.834, 7.059, 22.696], [6.685, 8.807, 20.688], [11.021, 9.082, 16.75], [10.523, 0.06, 21.17], [7.937, 5.309, 22.273], [4.157, 8.809, 20.881], [1.394, 3.561, 22.64], [5.272, 7.061, 21.172], [6.644, 0.06, 22.644], [1.393, 0.06, 22.643], [8.025, 4.484, 13.405], [9.414, 10.379, 17.194], [4.757, 5.596, 16.884], [10.523, 7.06, 21.169], [1.404, 4.55, 10.687], [10.885, 10.464, 18.994], [2.914, 0.997, 17.926], [6.723, 5.561, 17.734], [4.301, 0.111, 16.774], [8.9, 8.968, 12.906], [1.632, 6.106, 11.887], [9.239, 8.153, 14.886], [1.106, 9.767, 11.478], [7.382, 6.352, 16.077], [7.906, 2.888, 15.485], [10.36, 4.953, 16.827], [4.508, 7.822, 11.749], [1.077, 4.999, 14.894], [6.464, 5.38, 14.434], [8.076, 10.415, 15.724], [8.274, 7.315, 11.966], [4.881, 0.142, 14.766], [6.628, 1.231, 14.914]]}, "run_times": ["melt and quench of 2 cells with the learned potential PET-MAD, 64 runs (163 atoms): 2,043 to 5,865 s each on 4 vCPUs (AMD EPYC, Intel Xeon).", "r²SCAN relaxation, 128 runs (163 atoms): 87 to 713 s each on 16 vCPUs (AMD EPYC, Intel Xeon).", "HSE06 single point, 4 runs (163 atoms): 634 to 851 s each on 16 vCPUs (AMD EPYC, Intel Xeon)."]}